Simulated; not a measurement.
{"formula": "Y2AuGa3", "space_group": "Cm", "property": "plasma frequency and Fermi velocity", "method": {"name": "r²SCAN", "program": "The DFT code and BoltzTraP2 26.3.1", "known_error": "In our tests on 28 metals, its plasma frequencies missed the measured ones by 13% in the median and were mostly too high, most of all in the magnets Fe and FeSn, at 1.7 and 2.6 times the measured."}, "notes": ["BoltzTraP2 interpolated the bands from 485 irreducible k-points. The sums over the Fermi surface are at 300 K, without spin–orbit coupling. The plasma frequency is Drude's, unscreened. All electrons are taken to have one mean free path λ, which isn't calculated. Correlations that make electrons heavier are left out.", "These are the figures of the magnetic order that is given, and can change much with that order."], "caution": "The crystal's structure or ground state is in some doubt; see the notes after the results.", "values": {"plasma_frequency_eV": 3.37, "rms_fermi_velocity_1e5_m_per_s": 4.38, "resistivity_times_mean_free_path_1e-16_ohm_m2": 21.5, "lowest_plasma_frequency_eV": 3.09, "highest_plasma_frequency_eV": 3.7, "resistivity_times_mean_free_path_along_best_axis_1e-16_ohm_m2": 18.2, "resistivity_times_mean_free_path_along_worst_axis_1e-16_ohm_m2": 24.2, "spin_polarisation_of_current_percent": 30}, "structure": {"cell": {"a": 10.425, "b": 4.439, "c": 7.218, "beta": 133.01}, "sites": [["Y", "2a", 0, 0, 0], ["Y", "2a", 0.0718, 0, 0.5785], ["Au", "2a", 0.3665, 0, 0.5767], ["Ga", "2a", 0.3714, 0, 0.1712], ["Ga", "2a", 0.6942, 0, 0.3958], ["Ga", "2a", 0.6983, 0, 0.9921]], "relaxed_in": "r²SCAN", "starting_structure": "a calculated one from the Alexandria database"}, "ground_state": {"method": "r²SCAN", "program": "dft", "energy_above_hull_meV_per_atom": 40, "magnetic_order": "ferromagnetic", "kind_of_order_is_decided_in_this_method": false}, "notes_on_the_results": {"notes": ["The plasma frequency is 3.70 eV at 8° from the normal to the bc plane, 3.29 along b and 3.09 at 8° from c, with a root mean square of 3.37.", "The resistivity times λ is 18.2 × 10⁻¹⁶ Ω m² at 13° from the normal to the bc plane, 23.1 along b and 24.2 at 13° from c, with a harmonic mean of 21.5.", "The mean plasma frequency is 2.71 eV for the majority spin and 2.00 eV for the minority spin, which add in squares. In these sums the two spins have 0.34 and 0.12 states per eV and atom, with root-mean-square velocities of 4.10 and 5.06 × 10⁵ m/s. With one relaxation time, the current's spin polarisation is 30%, in favour of the majority spin.", "The remaining notes are on the crystal's structure and ground state.", "Another structure of this formula, one built by analogy with a form of Y₂AgGa₃, in space group P3m1, lies 11 meV per atom below the crystal.", "The magnetic order is undecided, since the lowest states are too close to rank with confidence. DFT often gives a metal weak moments that the real one lacks, so this one's may not be real."]}, "run_times": {"this_property": ["r²SCAN single point with band energies, 3 runs (6 atoms, 768 k-points, spin-polarised): from 33 s (bands at 163 k-points) to 42 s (bands at 320 k-points) on 16 vCPUs (AMD EPYC), summing to 1.9 min.", "BoltzTraP2, band interpolation and Boltzmann transport, 2 runs (6 atoms, 9 bands): 8 s (163 irreducible k-points) and 8 s (485 irreducible k-points) on 4 vCPUs (AMD EPYC).", "Together these used 31 vCPU-minutes."]}}